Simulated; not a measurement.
{"material": "amorphous Ge₃₄Te₄₀Se₂₆", "family": "infrared chalcogenide glasses", "design": {"base": "Se", "second": "Ge", "second_percent": 34, "third": "Te", "third_percent": 40, "fourth": null, "fourth_percent": 0}, "nominal_atomic_percent": {"Ge": 34.0, "Se": 26.0, "Te": 40.0}, "method": "One cell of this glass, which learned potentials quenched from the melt and DFT then relaxed. One cell's values scatter about the glass's. The melts were cooled under a load, which was chosen to bring six trial glasses near their measured densities. So fast a quench leaves more disorder than a real glass has, and the composition may really crystallise or unmix. VASP then calculated the cells in r²SCAN+rVV10 at one k-point, without spin. A cell counts as relaxed if no force is over 0.15 eV/Å. A learned potential proposes how the ions follow a strain or a field, and directions in which it slides are pinned. That can leave one cell's modulus a fifth too high. The moduli are Voigt's averages, an upper bound. Neighbours are counted within 0.4 Å of the sum of their covalent radii but not across four-membered rings, and their means are over the atoms. The mean bond length averages each kind of bond's median. The formation energy is from the elements' crystals and molecules, whose runs had their own cutoff and k-meshes, with no correction. The electrons' responses are plain r²SCAN's. The spectrum is of independent electrons on a finer mesh, with the empty bands raised by HSE06's shift. Tauc's line is fitted where α is 100,000 to 400,000 per cm. The index is at 1550 nm, from that spectrum alone. The index leaves out the defects' absorption, below the Tauc gap or under 0.25 eV in r²SCAN. A nearly gapless cell's index can be a fifth from the others'.", "check_against_measurements": {"summary": "Against measurements on chalcogenide films and glasses, this method's mean error, and its root-mean-square error in a change, were: density 3% low and 4% (32 cases, and 1 with no value); Young's modulus 14% low and 20% (32 cases); index 7% high and 11% (18 cases); dielectric constant κ 4% high and 24% (8 cases, and 2 with no value); Tauc gap 22% low and 29% (27 cases). Over amorphous materials of all sorts, they were 1% high and 2% for 50 bond lengths, and 1% high and 13% for 53 coordination numbers. Between like materials the Tauc gap did no better than predicting no change. There were too few cases to judge dielectric constant κ. No formation energy or thermal conductivity was compared.", "properties": {"density": {"bar": "met", "least_change_taken_as_resolved": "10%"}, "Young's modulus": {"bar": "missed, with an error in a change of 20%, against a bar of 13% and 44% for predicting no change", "least_change_taken_as_resolved": "22%"}, "refractive index": {"bar": "missed, with an error in a change of 11%, against a bar of 3.5% and 22% for predicting no change", "least_change_taken_as_resolved": "13%"}, "mean bond length": {"bar": "missed, with an error in a change of 2.7% among films, against a bar of 2% and 22% for predicting no change", "least_change_taken_as_resolved": "4%"}, "mean coordination number": {"bar": "missed, with an error in a change of 13% (15% among films), against a bar of 10% and 69% for predicting no change", "least_change_taken_as_resolved": "17%"}}, "failed": {"Tauc gap, between like materials": "an error in a change of 29%, against a bar of 9% and 24% for predicting no change"}}, "atoms_in_the_cell": {"Ge": 34, "Se": 26, "Te": 40}, "density_g_per_cm3": 5.02, "youngs_modulus_gpa": 21.087, "mean_coordination": 2.76, "mean_bond_length_angstrom": 2.565, "formation_energy_ev_per_atom": -0.041, "static_dielectric_constant": 19.203, "refractive_index": 3.799, "tauc_gap_ev": 0.648, "bulk_modulus_gpa": 16.516, "shear_modulus_gpa": 8.191, "electronic_dielectric_constant": 11.888, "hse06_gap_between_levels_at_gamma_ev": 0.687, "failures": [], "structure_from_the_learned_potential": {"cubic_cell_side_angstrom": 14.655, "positions_angstrom": {"Ge": [[0.442, 14.154, 12.055], [1.94, 3.976, 8.668], [6.727, 12.576, 10.243], [12.003, 0.654, 6.461], [9.469, 9.638, 10.504], [0.884, 4.049, 0.48], [4.029, 6.371, 8.164], [1.041, 9.073, 5.719], [2.909, 9.947, 13.728], [13.862, 12.284, 5.704], [4.68, 2.522, 5.679], [14.277, 11.13, 13.018], [10.806, 3.707, 3.726], [0.924, 0.956, 6.823], [3.476, 12.315, 12.528], [2.82, 12.41, 5.012], [10.885, 13.088, 2.837], [4.75, 3.371, 1.415], [10.874, 3.052, 11.512], [7.911, 6.12, 12.345], [12.713, 9.769, 7.928], [6.89, 14.018, 4.243], [4.342, 11.97, 1.309], [10.873, 7.305, 3.77], [12.869, 9.679, 11.627], [9.165, 1.45, 2.378], [14.448, 7.06, 8.615], [14.104, 5.084, 11.92], [4.315, 9.701, 7.218], [8.421, 1.146, 9.823], [6.046, 8.625, 12.903], [7.046, 10.832, 13.733], [9.713, 9.541, 1.964], [3.251, 0.638, 0.372]], "Se": [[9.491, 3.722, 1.689], [14.357, 4.441, 9.476], [4.866, 11.199, 10.644], [7.284, 7.214, 14.403], [12.16, 11.131, 9.826], [9.216, 1.474, 12.054], [11.931, 10.828, 5.964], [5.857, 3.6, 7.588], [4.184, 9.642, 1.117], [0.469, 9.964, 7.882], [7.273, 8.002, 10.881], [11.98, 7.599, 8.365], [13.692, 0.701, 10.582], [7.853, 10.887, 1.346], [0.668, 9.641, 14.543], [6.878, 0.679, 2.247], [10.431, 14.618, 1.068], [9.835, 1.726, 4.675], [2.274, 13.002, 0.951], [3.494, 8.478, 9.064], [3.364, 8.722, 5.279], [3.58, 4.99, 10.073], [9.455, 9.125, 4.311], [5.758, 12.84, 14.192], [1.073, 11.944, 11.216], [2.491, 1.664, 8.488]], "Te": [[3.495, 12.148, 7.514], [12.928, 4.511, 0.418], [10.17, 7.055, 1.277], [13.838, 2.801, 6.138], [6.162, 4.211, 12.027], [2.46, 5.206, 6.436], [0.864, 1.531, 1.132], [1.845, 5.564, 2.405], [1.918, 4.594, 12.844], [6.779, 9.293, 6.778], [14.489, 6.829, 5.271], [0.13, 7.966, 11.172], [5.981, 0.392, 10.263], [5.508, 6.228, 4.097], [2.052, 0.205, 4.576], [13.619, 13.401, 14.085], [10.709, 8.957, 12.833], [8.688, 3.268, 8.34], [6.447, 6.206, 7.126], [4.36, 6.088, 1.331], [10.492, 5.595, 12.13], [9.929, 13.904, 8.858], [10.444, 5.499, 5.554], [6.872, 3.04, 14.397], [3.645, 7.7, 12.612], [0.795, 10.916, 3.858], [5.232, 11.928, 3.797], [12.993, 14.152, 4.006], [13.294, 7.811, 3.018], [6.33, 3.605, 3.681], [13.077, 2.369, 12.816], [2.772, 0.64, 12.333], [13.343, 3.409, 3.126], [11.434, 2.925, 8.972], [6.268, 0.452, 6.425], [8.692, 11.94, 11.956], [8.064, 11.954, 8.053], [11.875, 11.0, 1.657], [14.056, 13.837, 8.028], [9.069, 12.63, 4.678]]}}, "structure_relaxed_by_dft": {"cubic_cell_side_angstrom": 14.712, "positions_angstrom": {"Ge": [[0.531, 14.373, 12.182], [1.795, 4.065, 8.653], [6.794, 12.493, 10.417], [12.056, 0.327, 6.306], [9.5, 9.682, 10.611], [0.944, 4.285, 0.467], [3.998, 6.412, 8.153], [1.057, 8.963, 5.564], [2.864, 9.951, 13.604], [14.255, 12.21, 5.741], [4.806, 2.493, 5.792], [14.35, 11.279, 12.981], [10.859, 3.749, 3.665], [0.815, 0.917, 6.871], [3.51, 12.335, 12.552], [2.65, 12.273, 4.907], [10.987, 13.012, 2.9], [4.895, 3.37, 1.812], [10.888, 2.991, 11.56], [7.948, 6.079, 12.358], [12.815, 9.821, 7.849], [6.934, 14.01, 4.25], [4.348, 12.101, 1.304], [10.879, 7.45, 3.821], [12.968, 9.77, 11.609], [9.244, 1.377, 2.409], [14.563, 7.094, 8.491], [14.054, 5.501, 11.868], [4.291, 9.783, 7.252], [8.394, 1.102, 9.881], [6.077, 8.68, 12.922], [6.991, 10.88, 13.843], [9.614, 9.489, 1.926], [3.342, 0.746, 0.526]], "Se": [[9.54, 3.614, 1.629], [14.279, 4.634, 9.47], [4.966, 11.053, 10.842], [7.46, 7.272, 14.386], [12.235, 11.141, 9.769], [9.131, 1.512, 12.138], [12.067, 11.034, 5.993], [5.825, 3.53, 7.851], [4.127, 9.784, 0.976], [0.515, 10.036, 7.69], [7.334, 8.003, 10.902], [12.105, 7.626, 8.25], [13.818, 0.905, 10.756], [7.624, 10.605, 1.446], [0.627, 9.738, 14.489], [6.914, 0.708, 2.31], [10.384, 14.486, 1.109], [9.995, 1.743, 4.663], [2.293, 13.203, 1.074], [3.411, 8.503, 9.045], [3.413, 8.81, 5.255], [3.431, 5.076, 10.042], [9.417, 9.228, 4.302], [5.834, 12.975, 14.305], [1.122, 12.156, 11.237], [2.297, 1.752, 8.568]], "Te": [[3.53, 12.249, 7.414], [13.073, 4.774, 0.545], [10.134, 6.996, 1.356], [13.68, 2.634, 6.179], [6.037, 4.257, 12.23], [2.468, 5.192, 6.388], [0.944, 1.782, 1.187], [1.94, 6.035, 2.154], [1.802, 4.809, 12.783], [6.761, 9.23, 6.936], [14.576, 6.718, 5.037], [0.237, 8.129, 11.031], [5.978, 0.24, 10.357], [5.569, 6.253, 4.265], [2.055, 0.166, 4.69], [13.675, 13.512, 14.106], [10.893, 8.929, 12.886], [8.684, 3.22, 8.373], [6.488, 6.167, 7.349], [4.648, 6.15, 1.493], [10.536, 5.534, 12.138], [9.985, 13.903, 9.069], [10.525, 5.555, 5.54], [6.676, 2.854, 14.487], [3.714, 7.511, 12.844], [0.487, 10.485, 3.548], [5.273, 11.961, 3.772], [13.199, 14.028, 3.898], [13.357, 8.201, 2.98], [6.612, 3.687, 4.001], [13.138, 2.467, 12.85], [2.882, 0.746, 12.518], [13.413, 3.518, 3.162], [11.41, 2.69, 9.036], [6.399, 0.406, 6.451], [8.786, 11.921, 12.148], [8.146, 11.909, 8.238], [11.736, 10.948, 1.421], [14.033, 13.842, 8.029], [9.209, 12.856, 4.843]]}}, "run_times": ["melt and quench on a learned NEP in LAMMPS, and an anneal on PET-MAD-S 1.6, 6 runs (100 atoms): 682 to 1,798 s each on 4 vCPUs (AMD EPYC, Intel Xeon).", "r²SCAN+rVV10 relaxation in VASP, 6 runs (100 atoms): 418 to 1,902 s each on 16 vCPUs (AMD EPYC, Intel Xeon).", "r²SCAN response to a field in VASP, 4 runs (100 atoms): 1,460 to 2,860 s each on 16 vCPUs (AMD EPYC, Intel Xeon).", "r²SCAN+rVV10 force constants in VASP, 4 runs (100 atoms): 456 to 857 s each on 16 vCPUs (AMD EPYC).", "r²SCAN+rVV10 elastic constants in VASP, 6 runs (100 atoms): 778 to 1,142 s each on 16 vCPUs (AMD EPYC, Intel Xeon).", "HSE06 levels in VASP, 4 runs (100 atoms): 189 to 277 s each on 16 vCPUs (AMD EPYC, Intel Xeon).", "r²SCAN optical spectrum in VASP, 4 runs (100 atoms): 441 to 897 s each on 16 vCPUs (AMD EPYC, Intel Xeon)."]}